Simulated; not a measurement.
{"formula": "ZrNi4As2", "space_group": "P4_2/mnm", "property": "magnetic ordering temperature, exchange couplings and magnons", "method": {"name": "r²SCAN linear response, with a classical Monte Carlo", "program": "The DFT code and UppASD 6.0.2"}, "notes": ["The spins are turned slightly, with all the electrons free to relax, and the energy is mapped on E = −Σ J e·e over pairs of unit vectors, so a positive J favours parallel spins.", "The Curie–Weiss temperature is much rougher than an ordering temperature, and can have the wrong sign where couplings compete.", "A coupling's neighbours are the number of such pairs that an atom of its first site has, on average."], "caution": "Some of these results are doubtful; see the notes after them.", "values": {"curie_temperature_K": 16, "mean_field_temperature_K": 20, "curie_weiss_temperature_K": 20, "model_keeps_the_order": true, "magnon_bandwidth_meV": 130, "spin_wave_stiffness_meV_Å2": 284, "exchange_stiffness_pJ_per_m": 0.6, "mean_spins_with_what_they_induce_μB": {"Ni": 0.12}, "chief_couplings": [{"pair": "Ni–Ni", "distance_Å": 2.53, "neighbours": 1, "J_meV": 1.53}, {"pair": "Ni–Ni", "distance_Å": 2.53, "neighbours": 1, "J_meV": 0.27}, {"pair": "Ni–Ni", "distance_Å": 2.58, "neighbours": 4, "J_meV": 0.13}, {"pair": "Ni–Ni", "distance_Å": 3.72, "neighbours": 2, "J_meV": 0.23}, {"pair": "Ni–Ni", "distance_Å": 4.19, "neighbours": 4, "J_meV": -0.01}, {"pair": "Ni–Ni", "distance_Å": 4.5, "neighbours": 2, "J_meV": 0.15}, {"pair": "Ni–Ni", "distance_Å": 4.5, "neighbours": 2, "J_meV": 0.03}, {"pair": "Ni–Ni", "distance_Å": 5.02, "neighbours": 2, "J_meV": 0.5}, {"pair": "Ni–Ni", "distance_Å": 6.24, "neighbours": 4, "J_meV": 0.08}, {"pair": "Ni–Ni", "distance_Å": 6.24, "neighbours": 2, "J_meV": -0.04}, {"pair": "Ni–Ni", "distance_Å": 7.54, "neighbours": 1, "J_meV": 0.15}]}, "structure": {"cell": {"a": 7.037, "c": 3.719}, "sites": [["Zr", "2a", 0, 0, 0], ["Ni", "8i", 0.1559, 0.5895, 0], ["As", "4f", 0.2829, 0.2829, 0]], "relaxed_in": "r²SCAN", "starting_structure": "a calculated one from the Materials Project"}, "ground_state": {"method": "r²SCAN", "program": "dft", "energy_above_hull_meV_per_atom": 0, "magnetic_order": "ferromagnetic", "kind_of_order_is_decided_in_this_method": false}, "notes_on_the_results": {"notes": ["No d or f shell in it has a moment of over 0.25 μB, so the model takes the atoms with the largest moments for its spins. Such moments needn't act as rigid spins, so its temperatures may be far off.", "In this calculation it is a metal.", "All of one atom's couplings add up to: Ni +5.25 meV. The model fades them out between 12 and 24 Å, and each sum is of the faded ones, though the chief couplings are given whole.", "In the model this order is stable against every small turn, so no spiral, canting or other order lies lower.", "Moments this small change their size as they turn, which the model leaves out, so the temperatures may be wrong by a factor of two or more.", "The magnons are from linear spin-wave theory without anisotropy. Their stiffness is the geometric mean of three principal values that run from 110 to 460 meV Å². The higher magnons would be broadened by the electrons' spin flips. The model holds these small moments at a fixed size, so its magnons may be far off.", "The response is on a k-mesh of 500 points, with a smearing of 0.1 eV.", "A metal's distant couplings converge slowly. In our test on 142 metals of up to 16 atoms, by the force theorem, a k-mesh 1.5 times as fine, with the couplings faded out by 36 Å, changed the mean-field temperature by a median 1%. It changed those stiffnesses and magnon speeds that we would give as values by a median 3%, and one in ten by over 14%, and it reversed the order's stability against small turns in 9 of the metals.", "The remaining notes are on the crystal's structure and ground state.", "The magnetic order is undecided, since the lowest states are too close to rank with confidence. DFT often gives a metal weak moments that the real one lacks, so this one's may not be real."]}, "run_times": {"this_property": ["r²SCAN single point (14 atoms, 80 k-points, spin-polarised, light settings): 36 s on 4 vCPUs (Intel Xeon).", "r²SCAN single point with exchange couplings (14 atoms, 500 k-points, spin-polarised): 12 min on 16 vCPUs (Intel Xeon).", "UppASD, classical Heisenberg Monte Carlo temperature scan with the model's ground state and spin waves (8 spins and 10,036 couplings per cell, supercells of some thousands of spins): 6.6 min on 4 vCPUs (Intel Xeon).", "Together these used 3.6 vCPU-hours."]}}